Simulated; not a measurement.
{"formula": "Y2V2O7", "space_group": "P-1", "property": "orbital make-up of the electronic states", "method": {"name": "r²SCAN+U (U = 1 eV on V), with Löwdin's projections of the states", "program": "our DFT code", "known_error": "In our tests on eleven compounds of Cr to Ni, VASP's U, which acts on other orbitals than our DFT code's, gave the d states 1 to 9 points more of the valence edge, in one made the lowest empty state another band's, and moved the d states' centre up by up to 0.4 eV and the anion's p down by up to 0.6 in the five where those were compared, while another choice of orbitals often changes a share by 10 to 60% of itself."}, "notes": ["Our DFT code projects the states on free atoms' orbitals, made orthogonal by Löwdin's method, and our own script averages over energy, so counts and shares are approximate.", "A shell's centre is the mean energy of the middle 80% of its filled states, over all its element's atoms, and its marks are the means around their 10% and 90% points. Its count includes its share of the bonds, so a formally empty shell has one too.", "What a shell has below the lowest energy that is counted, as in the 2s bands of N, O and F, is left out, so its count can be short.", "Energies are from the valence-band top, and states are counted down to −12 eV. A shell may have gaps between its marks, so its centre is a mean and needn't be a level. Weight in a distant band can pull a mark far out, and the centre too.", "The U lowers the filled states of the shell that it acts on and raises the empty ones, so these figures depend on its size.", "The shares of the highest filled and the lowest empty state are means over any states that are degenerate with them. Those within 0.3 eV can differ, since a flatter band nearby can outweigh that state.", "The rest of the states lies in shells that aren't named, such as most elements' outer s, or in no orbital, as between the atoms. Most metals' empty p shells aren't projected on, so their neighbours' counts and shares take in part of that weight.", "The d shell of Y is wide enough to take in part of the neighbours' states, so its weight in the filled states can be too high.", "The remaining notes are on the crystal's structure and ground state.", "In our tests on oxides, the gap in r²SCAN with a U missed measured ones by 0.5 eV on average, and was about as often too wide as too narrow.", "r²SCAN+U can choose the wrong magnetic order, or give one to a crystal that really has none.", "With a U, an order of the d orbitals can distort a crystal far more than it really does."], "caution": "The crystal's structure or ground state is in some doubt; see the notes after the results.", "values": {"filled_shells": {"Y 4d": {"electrons_per_atom": 1.1, "centre_eV": -4.99, "lower_mark_eV": -6.2, "upper_mark_eV": -3.4}, "V 3d": {"electrons_per_atom": 3.0, "centre_eV": -4.28, "lower_mark_eV": -6.4, "upper_mark_eV": -0.2}, "O 2p": {"electrons_per_atom": 4.9, "centre_eV": -4.59, "lower_mark_eV": -6.2, "upper_mark_eV": -3.1}}, "shares_within_0.3_eV_of_the_valence_band_top_percent": {"V 3d": 79, "O 2p": 17, "Y 4d": 2, "the rest": 2}, "shares_within_0.3_eV_of_the_conduction_band_bottom_percent": {"V 3d": 67, "O 2p": 25, "Y 4d": 5, "the rest": 3}, "shares_of_the_highest_filled_state_percent": {"V 3d": 75, "O 2p": 22, "Y 4d": 1, "the rest": 2}, "shares_of_the_lowest_empty_state_percent": {"V 3d": 67, "O 2p": 19, "Y 4d": 10, "the rest": 4}, "other_spins_edge_below_the_valence_band_top_eV": 2.85, "other_spins_edge_above_the_conduction_band_bottom_eV": 0.48, "top_and_bottom_have_opposite_spins": false}, "structure": {"cell": {"a": 5.787, "b": 7.261, "c": 8.158, "alpha": 82.98, "beta": 81.17, "gamma": 71.27}, "sites": [["Y", "2i", 0.1805, 0.3525, 0.3456], ["Y", "2i", 0.2016, 0.8407, 0.8437], ["V", "2i", 0.2325, 0.8354, 0.4417], ["V", "2i", 0.2865, 0.3072, 0.8994], ["O", "2i", 0.0521, 0.0851, 0.3514], ["O", "2i", 0.0947, 0.6436, 0.4252], ["O", "2i", 0.1118, 0.1436, 0.9347], ["O", "2i", 0.1259, 0.5468, 0.835], ["O", "2i", 0.4163, 0.3035, 0.08], ["O", "2i", 0.4439, 0.7974, 0.6032], ["O", "2i", 0.483, 0.7788, 0.2488]], "relaxed_in": "r²SCAN+U (U = 1 eV on V)", "starting_structure": "a calculated one from the Materials Project"}, "ground_state": {"method": "r²SCAN+U", "program": "our DFT code", "energy_above_hull_meV_per_atom": 79, "magnetic_order": "ferromagnetic", "kind_of_order_is_decided_in_this_method": false}, "notes_on_the_results": {"notes": ["The remaining notes are on the crystal's structure and ground state.", "The crystal's relaxation began in space group C2/m with 11 atoms in the primitive cell, and didn't keep that symmetry.", "Another structure of this formula, one from the Materials Project in space group Fd-3m, lies 39 meV per atom below the crystal.", "The magnetic order is undecided, since an order that lay near or below parallel spins in rougher runs has no final run on this structure.", "The electrons with a U may settle in several states, and this is the lowest that a search found in this cell."]}, "run_times": {"this_property": ["Our DFT code, r²SCAN+U single point with density of states (44 atoms, 90 k-points, 320-point k-mesh for the density of states, spin-polarised): 20 min on 16 vCPUs (AMD EPYC)."]}}